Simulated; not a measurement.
{"formula": "Mn3Ir", "space_group": "Pm-3m", "property": "magnetic order and moments", "units": {"net spin moment": "μB per formula unit", "spin moment of Mn": "μB"}, "notes": ["An atom's calculated moment is the spin within a sphere whose radius is about 0.4 of its shortest bond. That isn't what is measured: in an ionic crystal it leaves out part of the ion's spin, a tenth in one test. So no difference from a measured moment is worked out.", "A ground state's magnetic order is among collinear orders.", "A ground state's net spin moment is of the spins alone.", "A ground state's spin moment of Mn is of the spin within an atomic sphere.", "A hybrid's magnetic order is among a few collinear orders from r²SCAN's search.", "The starting structure is a calculated one from the Alexandria database, with 4 atoms in the primitive cell.", "Each ground state has the lowest of a few collinear magnetic orders, which needn't be the real crystal's.", "A method without structure_from relaxed the crystal itself. Its time sums all of its runs on this crystal, with any search of magnetic orders. A method with structure_from starts from that ground state, whose runs its time leaves out, and so does one with relaxed_again_from, which then relaxes the crystal by its own method. Runs on elements and free atoms, which many crystals share, are mostly left out too. Machines differ, so like runs' times can differ severalfold. K-points are counted before symmetry."], "calculated": {"the local density approximation": [{"method": "LDA", "program": "our DFT code", "caution": "Some of these results are doubtful; see the notes after them.", "values": {"magnetic order": "ferrimagnetic", "net spin moment": 0.63, "spin moment of Mn": 1.73}, "vCPU_hours": 0.53, "longest_run": "Our DFT code, LDA single point (8 atoms, 432 k-points, spin-polarised, light settings): 67 s on 4 vCPUs (Intel Xeon)", "notes_on_the_results": {"notes": ["This order opposes as many of the nearest spins as it can, but they form triangles, whose three spins can't all be opposed. So a non-collinear order, which this search leaves out, may be lower."]}}], "GGAs": [{"method": "AM05", "program": "VASP 6.6.1", "caution": "Some of these results are doubtful; see the notes after them.", "values": {"magnetic order": "ferrimagnetic", "net spin moment": 1.04, "spin moment of Mn": 2.22}, "notes_on_the_results": {"notes": ["This order opposes as many of the nearest spins as it can, but they form triangles, whose three spins can't all be opposed. So a non-collinear order, which this search leaves out, may be lower."]}}, {"method": "BLYP", "program": "our DFT code", "values": {"magnetic order": "ferrimagnetic", "net spin moment": 1.6, "spin moment of Mn": 2.79}, "vCPU_hours": 0.53, "longest_run": "Our DFT code, BLYP relaxation (8 atoms, 384 k-points, spin-polarised, 9 steps): 47 s on 4 vCPUs (Intel Xeon)"}, {"method": "PBE", "program": "VASP 6.6.1", "values": {"magnetic order": "ferrimagnetic", "net spin moment": 1.47, "spin moment of Mn": 2.67}}, {"method": "PBE", "program": "our DFT code", "values": {"magnetic order": "ferrimagnetic", "net spin moment": 1.47, "spin moment of Mn": 2.67}, "vCPU_hours": 0.64, "longest_run": "Our DFT code, PBE single point (8 atoms, 432 k-points, spin-polarised, light settings): 28 s on 4 vCPUs (Intel Xeon)"}, {"method": "PBEsol", "program": "our DFT code", "caution": "Some of these results are doubtful; see the notes after them.", "values": {"magnetic order": "ferrimagnetic", "net spin moment": 1.12, "spin moment of Mn": 2.31}, "vCPU_hours": 0.68, "longest_run": "Our DFT code, PBEsol single point (8 atoms, 432 k-points, spin-polarised, light settings): 52 s on 4 vCPUs (Intel Xeon)", "notes_on_the_results": {"notes": ["By our own fit to the orders' energies, the couplings compete. So a non-collinear order, which this search leaves out, may be lower."]}}, {"method": "PBEsol", "program": "VASP 6.6.1", "caution": "Some of these results are doubtful; see the notes after them.", "values": {"magnetic order": "ferrimagnetic", "net spin moment": 1.12, "spin moment of Mn": 2.31}, "notes_on_the_results": {"notes": ["By our own fit to the orders' energies, the couplings compete. So a non-collinear order, which this search leaves out, may be lower."]}}, {"method": "revPBE", "program": "our DFT code", "values": {"magnetic order": "ferrimagnetic", "net spin moment": 1.67, "spin moment of Mn": 2.86}, "vCPU_hours": 0.52, "longest_run": "Our DFT code, revPBE single point with band energies (4 atoms, 3,888 k-points, bands at 370 k-points, spin-polarised): 32 s on 4 vCPUs (Intel Xeon)"}, {"method": "RPBE", "program": "our DFT code", "values": {"magnetic order": "ferrimagnetic", "net spin moment": 1.75, "spin moment of Mn": 2.94}, "vCPU_hours": 0.5, "longest_run": "Our DFT code, RPBE relaxation (8 atoms, 384 k-points, spin-polarised, 9 steps): 28 s on 4 vCPUs (AMD EPYC)"}], "GGAs with dispersion forces": [{"method": "BEEF-vdW", "program": "VASP 6.6.1", "values": {"magnetic order": "ferrimagnetic", "net spin moment": 1.77, "spin moment of Mn": 2.96}}, {"method": "optB86b-vdW", "program": "VASP 6.6.1", "values": {"magnetic order": "ferrimagnetic", "net spin moment": 1.35, "spin moment of Mn": 2.53}}, {"method": "optB88-vdW", "program": "VASP 6.6.1", "values": {"magnetic order": "ferrimagnetic", "net spin moment": 1.42, "spin moment of Mn": 2.61}}, {"method": "PBE+D3", "program": "our DFT code", "values": {"magnetic order": "ferrimagnetic", "net spin moment": 1.31, "spin moment of Mn": 2.51}, "vCPU_hours": 0.72, "longest_run": "Our DFT code, PBE+D3 single point (8 atoms, 432 k-points, spin-polarised, light settings): 59 s on 4 vCPUs (Intel Xeon)"}, {"method": "rev-vdW-DF2", "program": "VASP 6.6.1", "values": {"magnetic order": "ferrimagnetic", "net spin moment": 1.32, "spin moment of Mn": 2.5}}, {"method": "revPBE+D3", "program": "our DFT code", "values": {"magnetic order": "ferrimagnetic", "net spin moment": 1.35, "spin moment of Mn": 2.56}, "vCPU_hours": 0.74, "longest_run": "Our DFT code, revPBE+D3 relaxation (4 atoms, 4,394 k-points, spin-polarised, 5 steps): 59 s on 4 vCPUs (Intel Xeon)"}, {"method": "rVV10", "program": "VASP 6.6.1", "values": {"magnetic order": "ferrimagnetic", "net spin moment": 1.3, "spin moment of Mn": 2.5}}, {"method": "vdW-DF-cx", "program": "VASP 6.6.1", "values": {"magnetic order": "ferrimagnetic", "net spin moment": 1.27, "spin moment of Mn": 2.45}}, {"method": "vdW-DF2", "program": "VASP 6.6.1", "values": {"magnetic order": "ferrimagnetic", "net spin moment": 1.58, "spin moment of Mn": 2.81}}, {"method": "vdW-DF3-opt2", "program": "VASP 6.6.1", "values": {"magnetic order": "ferrimagnetic", "net spin moment": 1.29, "spin moment of Mn": 2.46}}], "meta-GGAs": [{"method": "LAK", "program": "VASP 6.6.1", "qualified_as": {"net spin moment": "in its own antiferromagnetic order"}, "caution": "Some of these results are doubtful; see the notes after them.", "values": {"magnetic order": "antiferromagnetic", "net spin moment": 0.0, "spin moment of Mn": 3.97}, "notes_on_the_results": {"notes": ["By our own fit to the orders' energies, the couplings compete. So a non-collinear order, which this search leaves out, may be lower."]}}, {"method": "MS2", "program": "VASP 6.6.1", "notes": ["In our tests on magnetic metals, MS2's runs in VASP on one structure settled in states up to 0.17 eV per atom apart."], "values": {"magnetic order": "ferrimagnetic", "net spin moment": 1.46, "spin moment of Mn": 3.0}}, {"method": "OFR2", "program": "VASP 6.6.1", "values": {"magnetic order": "ferrimagnetic", "net spin moment": 1.54, "spin moment of Mn": 2.83}}, {"method": "revTPSS", "program": "VASP 6.6.1", "values": {"magnetic order": "ferrimagnetic", "net spin moment": 1.48, "spin moment of Mn": 2.71}}, {"method": "r²SCAN", "program": "our DFT code", "notes": ["In our tests r²SCAN made most magnetic metals' net moments too large, a few by over half. A weak moment can be several times too large, and even a large one may not be real."], "values": {"magnetic order": "ferrimagnetic", "net spin moment": 3.7, "spin moment of Mn": 3.74}, "vCPU_hours": 0.39, "longest_run": "Our DFT code, r²SCAN single point (8 atoms, 432 k-points, spin-polarised, light settings): 29 s on 4 vCPUs (Intel Xeon)"}, {"method": "r²SCAN", "program": "VASP 6.6.1", "notes": ["In our tests r²SCAN made most magnetic metals' net moments too large, a few by over half. A weak moment can be several times too large, and even a large one may not be real."], "values": {"magnetic order": "ferrimagnetic", "net spin moment": 3.72, "spin moment of Mn": 3.75}}, {"method": "r²SCAN", "program": "ABINIT 10.8.3", "notes": ["In our tests r²SCAN made most magnetic metals' net moments too large, a few by over half. A weak moment can be several times too large, and even a large one may not be real."], "values": {"magnetic order": "ferrimagnetic", "net spin moment": 3.72, "spin moment of Mn": 3.75}}, {"method": "r²SCAN+D3", "program": "our DFT code", "notes": ["In our tests, without D3, r²SCAN made most magnetic metals' net moments too large, a few by over half. A weak moment can be several times too large, and even a large one may not be real."], "values": {"magnetic order": "ferrimagnetic", "net spin moment": 3.67, "spin moment of Mn": 3.69}, "vCPU_hours": 0.38, "longest_run": "Our DFT code, r²SCAN+D3 single point (8 atoms, 432 k-points, spin-polarised, light settings): 20 s on 4 vCPUs (AMD EPYC)"}, {"method": "r²SCAN+D4", "program": "our DFT code", "notes": ["In our tests, without D4, r²SCAN made most magnetic metals' net moments too large, a few by over half. A weak moment can be several times too large, and even a large one may not be real."], "values": {"magnetic order": "ferrimagnetic", "net spin moment": 3.68, "spin moment of Mn": 3.7}, "vCPU_hours": 0.41, "longest_run": "Our DFT code, r²SCAN+D4 relaxation (4 atoms, 3,744 k-points, spin-polarised, 4 steps): 22 s on 16 vCPUs (AMD EPYC)"}, {"method": "r²SCAN+rVV10", "program": "our DFT code", "notes": ["In our tests, without rVV10, r²SCAN made most magnetic metals' net moments too large, a few by over half. A weak moment can be several times too large, and even a large one may not be real."], "values": {"magnetic order": "ferrimagnetic", "net spin moment": 3.67, "spin moment of Mn": 3.69}, "vCPU_hours": 0.5, "longest_run": "Our DFT code, r²SCAN+rVV10 relaxation (4 atoms, 3,744 k-points, spin-polarised, 5 steps): 30 s on 16 vCPUs (AMD EPYC)"}, {"method": "SCAN", "program": "VASP 6.6.1", "values": {"magnetic order": "ferrimagnetic", "net spin moment": 3.67, "spin moment of Mn": 3.64}, "notes_on_the_results": {"notes": ["Its relaxed structure has space group P4/mmm."]}}], "hybrid functionals": [{"method": "B3LYP", "program": "our DFT code", "notes": ["In a magnetic alloy or element, B3LYP has several states of the d orbitals, and one of lower symmetry may lie below this one. In our tests in HSE06 one did in four of eight such metals, by 0.04 to 0.21 eV per atom. Opposed spins can themselves lower the symmetry and reach such a state, so the difference between the two orders may be off by as much."], "values": {"magnetic order": "ferrimagnetic", "net spin moment": 4.08, "spin moment of Mn": 4.17}, "vCPU_hours": 7.6, "longest_run": "Our DFT code, B3LYP relaxation (4 atoms, 500 k-points, spin-polarised, 7 steps): 12 min on 16 vCPUs (AMD EPYC)", "notes_on_the_results": {"notes": ["Its relaxed structure has space group P4/mmm."]}}, {"method": "HSE06", "program": "our DFT code", "notes": ["In a magnetic alloy or element, HSE06 has several states of the d orbitals, and one of lower symmetry may lie below this one. In our tests in HSE06 one did in four of eight such metals, by 0.04 to 0.21 eV per atom. Opposed spins can themselves lower the symmetry and reach such a state, so the difference between the two orders may be off by as much."], "values": {"magnetic order": "ferrimagnetic", "net spin moment": 4.19, "spin moment of Mn": 4.26}, "vCPU_hours": 5.1, "longest_run": "Our DFT code, HSE06 relaxation (4 atoms, 500 k-points, spin-polarised, 5 steps): 7.4 min on 16 vCPUs (AMD EPYC)", "notes_on_the_results": {"notes": ["Its relaxed structure has space group P4/mmm."]}}, {"method": "HSE06+D3", "program": "our DFT code", "notes": ["In a magnetic alloy or element, HSE06+D3 has several states of the d orbitals, and one of lower symmetry may lie below this one. In our tests in HSE06 one did in four of eight such metals, by 0.04 to 0.21 eV per atom. Opposed spins can themselves lower the symmetry and reach such a state, so the difference between the two orders may be off by as much."], "values": {"magnetic order": "ferrimagnetic", "net spin moment": 4.13, "spin moment of Mn": 4.19}, "vCPU_hours": 4.2, "longest_run": "Our DFT code, HSE06+D3 relaxation (4 atoms, 500 k-points, spin-polarised, 5 steps): 4.5 min on 16 vCPUs (Intel Xeon)"}, {"method": "HSEsol", "program": "our DFT code", "notes": ["In a magnetic alloy or element, HSEsol has several states of the d orbitals, and one of lower symmetry may lie below this one. In our tests in HSE06 one did in four of eight such metals, by 0.04 to 0.21 eV per atom. Opposed spins can themselves lower the symmetry and reach such a state, so the difference between the two orders may be off by as much."], "values": {"magnetic order": "ferrimagnetic", "net spin moment": 4.13, "spin moment of Mn": 4.17}, "vCPU_hours": 5.3, "longest_run": "Our DFT code, HSEsol relaxation (4 atoms, 500 k-points, spin-polarised, 4 steps): 9.2 min on 16 vCPUs (AMD EPYC)"}, {"method": "PBE0", "program": "our DFT code", "notes": ["In a magnetic alloy or element, PBE0 has several states of the d orbitals, and one of lower symmetry may lie below this one. In our tests in HSE06 one did in four of eight such metals, by 0.04 to 0.21 eV per atom. Opposed spins can themselves lower the symmetry and reach such a state, so the difference between the two orders may be off by as much."], "values": {"magnetic order": "ferrimagnetic", "net spin moment": 4.11, "spin moment of Mn": 4.27}, "vCPU_hours": 6.5, "longest_run": "Our DFT code, PBE0 relaxation (4 atoms, 500 k-points, spin-polarised, 4 steps): 7.0 min on 16 vCPUs (AMD EPYC)"}, {"method": "r²SCAN0", "program": "our DFT code", "notes": ["In a magnetic alloy or element, r²SCAN0 has several states of the d orbitals, and one of lower symmetry may lie below this one. In our tests in HSE06 one did in four of eight such metals, by 0.04 to 0.21 eV per atom. Opposed spins can themselves lower the symmetry and reach such a state, so the difference between the two orders may be off by as much."], "values": {"magnetic order": "ferrimagnetic", "net spin moment": 4.18, "spin moment of Mn": 4.41}, "vCPU_hours": 6.4, "longest_run": "Our DFT code, r²SCAN0 relaxation (4 atoms, 500 k-points, spin-polarised, 5 steps): 7.0 min on 16 vCPUs (AMD EPYC)"}, {"method": "r²SCANh", "program": "our DFT code", "notes": ["In a magnetic alloy or element, r²SCANh has several states of the d orbitals, and one of lower symmetry may lie below this one. In our tests in HSE06 one did in four of eight such metals, by 0.04 to 0.21 eV per atom. Opposed spins can themselves lower the symmetry and reach such a state, so the difference between the two orders may be off by as much."], "values": {"magnetic order": "ferrimagnetic", "net spin moment": 4.05, "spin moment of Mn": 4.12}, "vCPU_hours": 4.0, "longest_run": "Our DFT code, r²SCANh relaxation (4 atoms, 500 k-points, spin-polarised, 4 steps): 5.9 min on 16 vCPUs (AMD EPYC)"}]}, "without_a_value": [{"methods": ["PBE+U in our DFT code"], "why": "Our set-up doesn't run it: PBE+U's Hubbard U and elements' energies were fitted to oxides, and don't hold in an alloy."}, {"methods": ["r²SCAN-L in VASP"], "why": "Our set-up doesn't run it."}], "notes_on_the_results": {"notes_on_several_methods": [{"methods": ["LDA", "AM05", "BLYP", "PBE", "PBEsol", "revPBE", "RPBE", "BEEF-vdW", "optB86b-vdW", "optB88-vdW", "PBE+D3", "rev-vdW-DF2", "revPBE+D3", "rVV10", "vdW-DF-cx", "vdW-DF2", "vdW-DF3-opt2", "MS2", "OFR2", "revTPSS"], "note": "Its ground state is ferrimagnetic by opposed spins, unequal in size or number, on sites that are all alike in the starting structure."}]}}